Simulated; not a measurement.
{"material": "amorphous Zr₀.₇Al₀.₃O₁.₁₃N₀.₄₈ on 4H-SiC", "family": "amorphous insulators on GaN and silicon carbide", "design": {"channel": "4H-SiC", "host": "Zr", "guest": "Al", "share": 0.3, "nitrogen": 0.3}, "what": "one periodic stack of amorphous Zr₀.₇Al₀.₃O₁.₁₃N₀.₄₈ and 4H-SiC(0001), with two interfaces", "formula": "Al12Zr28C120H24N22O53Si120", "method": "Quenched from the melt with the learned potential PET-MAD, and partly relaxed in r²SCAN with the channel's inner planes held. The barriers use this stack's line-up, HSE06 edges for the channel, and dielectric-dependent PBE0 edges for the vibrating glass. The channel is two mirrored halves, whose backs are capped with hydrogen and face each other across a gap.", "check_against_measurements": {"summary": "Barriers for holes were compared with 18 photoemission values from three groups, mostly of simple oxides on GaN. A change of insulator within one group's values was 0.63 eV off, against 1.03 eV for predicting no change, but among the metal oxides alone it was hardly better than predicting no change. Barriers for electrons failed the same check (1.6 eV off, no better than no change), and oxynitrides, the interface's own dipole and the other properties are unchecked.", "properties": {"barrier for holes": {"bar": "missed, with an error in a change of 0.63 eV, where 0.5 was allowed and predicting no change gives 1.03", "least_change_taken_as_resolved": "0.65 eV"}}, "failed": {"barrier for electrons": "an error in a change of 1.63 eV, against a bar of 0.50 and 1.60 for predicting no change"}}, "known_limit": "Against 12 measured cases on GaN and SiC, ten of this method's conduction edges were within about 0.8 eV, as often high as low. MgO's was about 3 eV too low, and that of an oxide of Al and Ti 1.5 eV too high. So a change in the barrier for electrons between insulators was no better than predicting none.", "caveats": ["By our own rule, a cell is partly crystallised if its cations' strongest Bragg peak is over half a perfect crystal's. Glassy ones have 0.15 to 0.4 of it, and some lie between.", "The hybrid's gaps of these glasses can miss those of real films by about 2 eV either way. Silica's is 9.9 eV against a measured 8.9 (Afanas'ev and Stesmans, 2000), and MgO's barriers on GaN are 2.3 eV for holes and 0.1 for electrons, against a measured 1.2 and 2.8 (Supardan and colleagues, 2019)."], "quench_ps": 13.8, "partly_crystallised": false, "strongest_bragg_peak_of_the_cations": 0.252, "barriers_ev": {"electrons": -0.239, "holes": 1.3}, "r2scan_gap_at_one_k_point_ev": 2.307, "largest_force_left_ev_angstrom": 0.035, "structure_from_learned_potential": {"lattice_angstrom": [[9.228, 5.328, 0.0], [-9.228, 5.328, 0.0], [0.0, 0.0, 44.295]], "sites_fractional": [["Si", 0.9936, 0.5005, 0.6193], ["Si", 0.1592, 0.8329, 0.619], ["Si", 0.9956, 0.003, 0.6204], ["Si", 0.1625, 0.3351, 0.6208], ["Si", 0.3313, 0.6698, 0.6173], ["Si", 0.3283, 0.1656, 0.6194], ["Si", 0.4923, 0.4973, 0.6184], ["Si", 0.6626, 0.8315, 0.6184], ["Si", 0.4938, 0.9999, 0.6207], ["Si", 0.6613, 0.3328, 0.619], ["Si", 0.8279, 0.6631, 0.6153], ["Si", 0.8291, 0.1647, 0.6195], ["C", 0.1619, 0.6666, 0.6045], ["C", 0.3285, 0.9997, 0.6055], ["C", 0.1639, 0.1686, 0.6055], ["C", 0.3286, 0.4998, 0.6047], ["C", 0.498, 0.8361, 0.6046], ["C", 0.4951, 0.3318, 0.6047], ["C", 0.6597, 0.6636, 0.6043], ["C", 0.8291, 0.9997, 0.6048], ["C", 0.6628, 0.166, 0.6058], ["C", 0.8281, 0.4958, 0.6033], ["C", 0.9947, 0.8353, 0.6044], ["C", 0.9958, 0.3329, 0.6058], ["Si", 0.1656, 0.6666, 0.562], ["Si", 0.3326, 0.9999, 0.5624], ["Si", 0.1662, 0.1671, 0.5625], ["Si", 0.3322, 0.4994, 0.5619], ["Si", 0.4998, 0.8344, 0.562], ["Si", 0.4991, 0.3329, 0.5619], ["Si", 0.665, 0.666, 0.5615], ["Si", 0.8328, 0.0002, 0.5621], ["Si", 0.6661, 0.1664, 0.5624], ["Si", 0.8326, 0.4986, 0.5613], ["Si", 0.9996, 0.8345, 0.5619], ["Si", 0.9994, 0.3331, 0.5625], ["C", 0.1667, 0.5, 0.5477], ["C", 0.3333, 0.8333, 0.5477], ["C", 0.1667, 1.0, 0.5477], ["C", 0.3333, 0.3333, 0.5477], ["C", 0.5, 0.6667, 0.5477], ["C", 0.5, 0.1667, 0.5477], ["C", 0.6667, 0.5, 0.5477], ["C", 0.8333, 0.8333, 0.5477], ["C", 0.6667, 1.0, 0.5477], ["C", 0.8333, 0.3333, 0.5477], ["C", 0.0, 0.6667, 0.5477], ["C", 0.0, 0.1667, 0.5477], ["Si", 0.1667, 0.5, 0.505], ["Si", 0.3333, 0.8333, 0.505], ["Si", 0.1667, 1.0, 0.505], ["Si", 0.3333, 0.3333, 0.505], ["Si", 0.5, 0.6667, 0.505], ["Si", 0.5, 0.1667, 0.505], ["Si", 0.6667, 0.5, 0.505], ["Si", 0.8333, 0.8333, 0.505], ["Si", 0.6667, 1.0, 0.505], ["Si", 0.8333, 0.3333, 0.505], ["Si", 0.0, 0.6667, 0.505], ["Si", 0.0, 0.1667, 0.505], ["C", 0.1667, 0.6667, 0.4907], ["C", 0.3333, 0.0, 0.4907], ["C", 0.1667, 0.1667, 0.4907], ["C", 0.3333, 0.5, 0.4907], ["C", 0.5, 0.8333, 0.4907], ["C", 0.5, 0.3333, 0.4907], ["C", 0.6667, 0.6667, 0.4907], ["C", 0.8333, 0.0, 0.4907], ["C", 0.6667, 0.1667, 0.4907], ["C", 0.8333, 0.5, 0.4907], ["C", 0.0, 0.8333, 0.4907], ["C", 0.0, 0.3333, 0.4907], ["Si", 0.1667, 0.6667, 0.4481], ["Si", 0.3333, 0.0, 0.4481], ["Si", 0.1667, 0.1667, 0.4481], ["Si", 0.3333, 0.5, 0.4481], ["Si", 0.5, 0.8333, 0.4481], ["Si", 0.5, 0.3333, 0.4481], ["Si", 0.6667, 0.6667, 0.4481], ["Si", 0.8333, 0.0, 0.4481], ["Si", 0.6667, 0.1667, 0.4481], ["Si", 0.8333, 0.5, 0.4481], ["Si", 0.0, 0.8333, 0.4481], ["Si", 0.0, 0.3333, 0.4481], ["C", 1.0, 0.5, 0.4341], ["C", 0.1667, 0.8333, 0.4341], ["C", 0.0, 0.0, 0.4341], ["C", 0.1667, 0.3333, 0.4341], ["C", 0.3333, 0.6667, 0.4341], ["C", 0.3333, 0.1667, 0.4341], ["C", 0.5, 0.5, 0.4341], ["C", 0.6667, 0.8333, 0.4341], ["C", 0.5, 1.0, 0.4341], ["C", 0.6667, 0.3333, 0.4341], ["C", 0.8333, 0.6667, 0.4341], ["C", 0.8333, 0.1667, 0.4341], ["Si", 1.0, 0.5, 0.3913], ["Si", 0.1667, 0.8333, 0.3913], ["Si", 0.0, 0.0, 0.3913], ["Si", 0.1667, 0.3333, 0.3913], ["Si", 0.3333, 0.6667, 0.3913], ["Si", 0.3333, 0.1667, 0.3913], ["Si", 0.5, 0.5, 0.3913], ["Si", 0.6667, 0.8333, 0.3913], ["Si", 0.5, 1.0, 0.3913], ["Si", 0.6667, 0.3333, 0.3913], ["Si", 0.8333, 0.6667, 0.3913], ["Si", 0.8333, 0.1667, 0.3913], ["C", 0.1667, 0.6667, 0.3771], ["C", 0.3333, 0.0, 0.3771], ["C", 0.1667, 0.1667, 0.3771], ["C", 0.3333, 0.5, 0.3771], ["C", 0.5, 0.8333, 0.3771], ["C", 0.5, 0.3333, 0.3771], ["C", 0.6667, 0.6667, 0.3771], ["C", 0.8333, 0.0, 0.3771], ["C", 0.6667, 0.1667, 0.3771], ["C", 0.8333, 0.5, 0.3771], ["C", 0.0, 0.8333, 0.3771], ["C", 0.0, 0.3333, 0.3771], ["H", 0.1667, 0.6667, 0.3529], ["H", 0.3333, 0.0, 0.3529], ["H", 0.1667, 0.1667, 0.3529], ["H", 0.3333, 0.5, 0.3529], ["H", 0.5, 0.8333, 0.3529], ["H", 0.5, 0.3333, 0.3529], ["H", 0.6667, 0.6667, 0.3529], ["H", 0.8333, 0.0, 0.3529], ["H", 0.6667, 0.1667, 0.3529], ["H", 0.8333, 0.5, 0.3529], ["H", 0.0, 0.8333, 0.3529], ["H", 0.0, 0.3333, 0.3529], ["Si", 0.0079, 0.5033, 0.0006], ["Si", 0.1748, 0.8402, 0.9998], ["Si", 0.0093, 0.0055, 0.9995], ["Si", 0.1711, 0.3418, 0.998], ["Si", 0.3404, 0.6713, 0.0008], ["Si", 0.3417, 0.1726, 0.9999], ["Si", 0.5054, 0.5058, 0.9991], ["Si", 0.6736, 0.8356, 1.0], ["Si", 0.5055, 0.0047, 0.0005], ["Si", 0.6725, 0.3365, 0.0001], ["Si", 0.8407, 0.6731, 0.9995], ["Si", 0.8372, 0.1696, 0.9992], ["C", 0.1732, 0.6717, 0.0143], ["C", 0.3394, 0.0054, 0.0146], ["C", 0.1733, 0.1737, 0.0127], ["C", 0.338, 0.504, 0.014], ["C", 0.5071, 0.8378, 0.0139], ["C", 0.5059, 0.3389, 0.0136], ["C", 0.6729, 0.6698, 0.014], ["C", 0.8399, 0.0032, 0.0132], ["C", 0.6713, 0.1694, 0.0143], ["C", 0.8396, 0.5049, 0.0132], ["C", 0.0066, 0.8383, 0.014], ["C", 0.0032, 0.3352, 0.014], ["Si", 0.1678, 0.6675, 0.0569], ["Si", 0.3342, 0.0009, 0.0569], ["Si", 0.1677, 0.1681, 0.0562], ["Si", 0.3338, 0.5004, 0.0566], ["Si", 0.5012, 0.834, 0.0568], ["Si", 0.5008, 0.3343, 0.0565], ["Si", 0.6677, 0.667, 0.0567], ["Si", 0.8346, 0.0005, 0.0564], ["Si", 0.6674, 0.167, 0.0568], ["Si", 0.8343, 0.5009, 0.0565], ["Si", 0.001, 0.8342, 0.0567], ["Si", 0.0005, 0.3335, 0.0566], ["C", 0.1667, 0.5, 0.0709], ["C", 0.3333, 0.8333, 0.0709], ["C", 0.1667, 1.0, 0.0709], ["C", 0.3333, 0.3333, 0.0709], ["C", 0.5, 0.6667, 0.0709], ["C", 0.5, 0.1667, 0.0709], ["C", 0.6667, 0.5, 0.0709], ["C", 0.8333, 0.8333, 0.0709], ["C", 0.6667, 1.0, 0.0709], ["C", 0.8333, 0.3333, 0.0709], ["C", 0.0, 0.6667, 0.0709], ["C", 0.0, 0.1667, 0.0709], ["Si", 0.1667, 0.5, 0.1137], ["Si", 0.3333, 0.8333, 0.1137], ["Si", 0.1667, 1.0, 0.1137], ["Si", 0.3333, 0.3333, 0.1137], ["Si", 0.5, 0.6667, 0.1137], ["Si", 0.5, 0.1667, 0.1137], ["Si", 0.6667, 0.5, 0.1137], ["Si", 0.8333, 0.8333, 0.1137], ["Si", 0.6667, 1.0, 0.1137], ["Si", 0.8333, 0.3333, 0.1137], ["Si", 0.0, 0.6667, 0.1137], ["Si", 0.0, 0.1667, 0.1137], ["C", 0.1667, 0.6667, 0.1279], ["C", 0.3333, 0.0, 0.1279], ["C", 0.1667, 0.1667, 0.1279], ["C", 0.3333, 0.5, 0.1279], ["C", 0.5, 0.8333, 0.1279], ["C", 0.5, 0.3333, 0.1279], ["C", 0.6667, 0.6667, 0.1279], ["C", 0.8333, 0.0, 0.1279], ["C", 0.6667, 0.1667, 0.1279], ["C", 0.8333, 0.5, 0.1279], ["C", 0.0, 0.8333, 0.1279], ["C", 0.0, 0.3333, 0.1279], ["Si", 0.1667, 0.6667, 0.1705], ["Si", 0.3333, 0.0, 0.1705], ["Si", 0.1667, 0.1667, 0.1705], ["Si", 0.3333, 0.5, 0.1705], ["Si", 0.5, 0.8333, 0.1705], ["Si", 0.5, 0.3333, 0.1705], ["Si", 0.6667, 0.6667, 0.1705], ["Si", 0.8333, 0.0, 0.1705], ["Si", 0.6667, 0.1667, 0.1705], ["Si", 0.8333, 0.5, 0.1705], ["Si", 0.0, 0.8333, 0.1705], ["Si", 0.0, 0.3333, 0.1705], ["C", 1.0, 0.5, 0.1846], ["C", 0.1667, 0.8333, 0.1846], ["C", 0.0, 0.0, 0.1846], ["C", 0.1667, 0.3333, 0.1846], ["C", 0.3333, 0.6667, 0.1846], ["C", 0.3333, 0.1667, 0.1846], ["C", 0.5, 0.5, 0.1846], ["C", 0.6667, 0.8333, 0.1846], ["C", 0.5, 1.0, 0.1846], ["C", 0.6667, 0.3333, 0.1846], ["C", 0.8333, 0.6667, 0.1846], ["C", 0.8333, 0.1667, 0.1846], ["Si", 1.0, 0.5, 0.2274], ["Si", 0.1667, 0.8333, 0.2274], ["Si", 0.0, 0.0, 0.2274], ["Si", 0.1667, 0.3333, 0.2274], ["Si", 0.3333, 0.6667, 0.2274], ["Si", 0.3333, 0.1667, 0.2274], ["Si", 0.5, 0.5, 0.2274], ["Si", 0.6667, 0.8333, 0.2274], ["Si", 0.5, 1.0, 0.2274], ["Si", 0.6667, 0.3333, 0.2274], ["Si", 0.8333, 0.6667, 0.2274], ["Si", 0.8333, 0.1667, 0.2274], ["C", 0.1667, 0.6667, 0.2416], ["C", 0.3333, 0.0, 0.2416], ["C", 0.1667, 0.1667, 0.2416], ["C", 0.3333, 0.5, 0.2416], ["C", 0.5, 0.8333, 0.2416], ["C", 0.5, 0.3333, 0.2416], ["C", 0.6667, 0.6667, 0.2416], ["C", 0.8333, 0.0, 0.2416], ["C", 0.6667, 0.1667, 0.2416], ["C", 0.8333, 0.5, 0.2416], ["C", 0.0, 0.8333, 0.2416], ["C", 0.0, 0.3333, 0.2416], ["H", 0.1667, 0.6667, 0.2658], ["H", 0.3333, 0.0, 0.2658], ["H", 0.1667, 0.1667, 0.2658], ["H", 0.3333, 0.5, 0.2658], ["H", 0.5, 0.8333, 0.2658], ["H", 0.5, 0.3333, 0.2658], ["H", 0.6667, 0.6667, 0.2658], ["H", 0.8333, 0.0, 0.2658], ["H", 0.6667, 0.1667, 0.2658], ["H", 0.8333, 0.5, 0.2658], ["H", 0.0, 0.8333, 0.2658], ["H", 0.0, 0.3333, 0.2658], ["N", 0.9605, 0.3098, 0.714], ["N", 0.0139, 0.574, 0.8449], ["Al", 0.0464, 0.8654, 0.7894], ["O", 0.8574, 0.6904, 0.9619], ["O", 0.4615, 0.338, 0.7049], ["Al", 0.6303, 0.5997, 0.8661], ["O", 0.1692, 0.3606, 0.9617], ["Zr", 0.5373, 0.4272, 0.7515], ["O", 0.3241, 0.6661, 0.85], ["N", 0.0369, 0.8597, 0.7477], ["N", 0.3707, 0.2324, 0.7661], ["O", 0.7726, 0.3186, 0.8377], ["O", 0.5993, 0.0634, 0.7775], ["O", 0.831, 0.1613, 0.6581], ["Al", 0.1309, 0.3401, 0.7278], ["O", 0.6497, 0.7515, 0.8442], ["O", 0.6597, 0.8269, 0.6553], ["O", 0.1076, 0.6699, 0.7057], ["N", 0.023, 0.0311, 0.789], ["O", 0.7303, 0.2106, 0.9043], ["Zr", 0.0263, 0.211, 0.8104], ["O", 0.67, 0.3259, 0.9635], ["Zr", 0.0214, 0.6634, 0.9359], ["N", 0.9058, 0.7503, 0.8157], ["N", 0.2028, 0.8645, 0.8516], ["O", 0.1505, 0.3118, 0.7655], ["Al", 0.866, 0.1891, 0.9249], ["N", 0.6508, 0.1491, 0.7111], ["Al", 0.2641, 0.4928, 0.779], ["Zr", 0.1866, 0.6898, 0.8175], ["N", 0.508, 0.843, 0.9104], ["Zr", 0.8386, 0.8495, 0.9325], ["O", 0.8977, 0.5671, 0.8987], ["O", 0.36, 0.994, 0.9136], ["N", 0.9861, 0.5076, 0.6587], ["Al", 0.9832, 0.1501, 0.6809], ["O", 0.3028, 0.6775, 0.771], ["Zr", 0.8147, 0.3399, 0.6877], ["O", 0.2315, 0.8921, 0.7902], ["O", 0.0162, 0.8454, 0.9108], ["O", 0.3462, 0.1681, 0.9623], ["Zr", 0.6721, 0.9071, 0.8779], ["Zr", 0.9807, 0.7506, 0.8637], ["O", 0.8229, 0.6428, 0.6517], ["O", 0.4976, 0.0002, 0.963], ["Zr", 0.8024, 0.873, 0.8116], ["Zr", 0.1852, 0.7879, 0.7427], ["O", 0.2767, 0.512, 0.7197], ["Al", 0.3785, 0.3493, 0.901], ["Al", 0.3222, 0.3207, 0.6769], ["O", 0.4432, 0.5304, 0.7745], ["N", 0.2188, 0.1656, 0.893], ["Zr", 0.1744, 0.0991, 0.7473], ["Zr", 0.1975, 0.027, 0.9329], ["Zr", 0.2645, 0.4503, 0.8563], ["Zr", 0.1809, 0.5436, 0.6812], ["O", 0.6804, 0.8267, 0.9625], ["Zr", 0.4216, 0.0833, 0.7795], ["Zr", 0.454, 0.1222, 0.6925], ["Zr", 0.4956, 0.6548, 0.9305], ["Zr", 0.5634, 0.1879, 0.9308], ["Al", 0.1667, 0.4809, 0.9332], ["O", 0.7543, 0.5554, 0.852], ["Zr", 0.6748, 0.1181, 0.8221], ["N", 0.3191, 0.0027, 0.7297], ["O", 0.749, 0.4552, 0.7115], ["O", 0.4817, 0.4828, 0.6563], ["O", 0.9945, 0.0229, 0.6567], ["O", 0.0243, 0.5121, 0.9635], ["O", 0.3333, 0.1759, 0.6575], ["N", 0.1878, 0.8475, 0.961], ["O", 0.4806, 0.8313, 0.716], ["O", 0.0209, 0.0032, 0.9615], ["Al", 0.0275, 0.1187, 0.8791], ["N", 0.4924, 0.0064, 0.6596], ["O", 0.2311, 0.2544, 0.8301], ["O", 0.4534, 0.4467, 0.8639], ["O", 0.0234, 0.9795, 0.8548], ["O", 0.8734, 0.2285, 0.7852], ["O", 0.1572, 0.204, 0.7087], ["O", 0.1742, 0.4638, 0.8134], ["O", 0.6836, 0.4328, 0.7789], ["O", 0.0026, 0.3644, 0.9128], ["O", 0.8307, 0.164, 0.9627], ["O", 0.3339, 0.6718, 0.6544], ["Zr", 0.8401, 0.5246, 0.8111], ["O", 0.5067, 0.523, 0.9628], ["Zr", 0.34, 0.8204, 0.881], ["Zr", 0.8354, 0.8279, 0.731], ["N", 0.1648, 0.3405, 0.6606], ["O", 0.0289, 0.6228, 0.7837], ["O", 0.6563, 0.335, 0.6566], ["O", 0.0444, 0.2846, 0.8605], ["N", 0.8344, 0.0091, 0.7135], ["Zr", 0.626, 0.953, 0.6843], ["Al", 0.3511, 0.8418, 0.9423], ["Al", 0.9947, 0.6909, 0.6754], ["O", 0.3507, 0.6847, 0.963], ["O", 0.444, 0.1301, 0.8237], ["O", 0.8818, 0.734, 0.6989], ["N", 0.3167, 0.4848, 0.9074], ["N", 0.8178, 0.0499, 0.8338], ["N", 0.8706, 0.0358, 0.9053], ["Zr", 0.7894, 0.1405, 0.7432], ["O", 0.1404, 0.8265, 0.6553], ["N", 0.6812, 0.7124, 0.9019], ["Zr", 0.505, 0.7178, 0.7476], ["O", 0.6985, 0.8458, 0.7701], ["Zr", 0.6663, 0.5499, 0.6861], ["Zr", 0.2587, 0.0945, 0.8493], ["Zr", 0.8993, 0.4069, 0.8762], ["N", 0.6217, 0.6382, 0.7249], ["N", 0.2027, 0.6809, 0.9144], ["O", 0.5437, 0.9683, 0.854], ["O", 0.5165, 0.3156, 0.9093]]}, "structure_after_r2scan": {"lattice_angstrom": [[9.228, 5.328, 0.0], [-9.228, 5.328, 0.0], [0.0, 0.0, 44.295]], "sites_fractional": [["Si", 0.9929, 0.4974, 0.6191], ["Si", 0.1584, 0.8303, 0.6192], ["Si", 0.9949, 0.0006, 0.6204], ["Si", 0.1621, 0.3318, 0.6207], ["Si", 0.3306, 0.6671, 0.6173], ["Si", 0.3277, 0.1625, 0.6191], ["Si", 0.492, 0.4948, 0.6182], ["Si", 0.6625, 0.8289, 0.618], ["Si", 0.4931, 0.9972, 0.6206], ["Si", 0.6612, 0.3314, 0.6185], ["Si", 0.8277, 0.6613, 0.6154], ["Si", 0.8281, 0.1619, 0.6192], ["C", 0.1617, 0.6647, 0.6045], ["C", 0.3276, 0.9968, 0.6055], ["C", 0.1635, 0.1659, 0.6054], ["C", 0.3282, 0.4978, 0.6047], ["C", 0.4974, 0.8335, 0.6046], ["C", 0.4946, 0.3296, 0.6046], ["C", 0.6597, 0.6614, 0.6043], ["C", 0.8287, 0.9975, 0.6047], ["C", 0.6623, 0.1641, 0.6057], ["C", 0.8282, 0.4948, 0.6031], ["C", 0.9943, 0.8334, 0.6046], ["C", 0.9952, 0.3301, 0.6058], ["Si", 0.1655, 0.6662, 0.562], ["Si", 0.3323, 0.9993, 0.5624], ["Si", 0.1661, 0.1667, 0.5625], ["Si", 0.3321, 0.499, 0.562], ["Si", 0.4997, 0.834, 0.562], ["Si", 0.499, 0.3325, 0.5619], ["Si", 0.6649, 0.6656, 0.5615], ["Si", 0.8328, 0.9998, 0.5621], ["Si", 0.666, 0.166, 0.5624], ["Si", 0.8327, 0.4984, 0.5613], ["Si", 0.9995, 0.8342, 0.562], ["Si", 0.9993, 0.3327, 0.5625], ["C", 0.1667, 0.5, 0.5477], ["C", 0.3333, 0.8333, 0.5477], ["C", 0.1667, 1.0, 0.5477], ["C", 0.3333, 0.3333, 0.5477], ["C", 0.5, 0.6667, 0.5477], ["C", 0.5, 0.1667, 0.5477], ["C", 0.6667, 0.5, 0.5477], ["C", 0.8333, 0.8333, 0.5477], ["C", 0.6667, 1.0, 0.5477], ["C", 0.8333, 0.3333, 0.5477], ["C", 0.0, 0.6667, 0.5477], ["C", 0.0, 0.1667, 0.5477], ["Si", 0.1667, 0.5, 0.505], ["Si", 0.3333, 0.8333, 0.505], ["Si", 0.1667, 1.0, 0.505], ["Si", 0.3333, 0.3333, 0.505], ["Si", 0.5, 0.6667, 0.505], ["Si", 0.5, 0.1667, 0.505], ["Si", 0.6667, 0.5, 0.505], ["Si", 0.8333, 0.8333, 0.505], ["Si", 0.6667, 1.0, 0.505], ["Si", 0.8333, 0.3333, 0.505], ["Si", 0.0, 0.6667, 0.505], ["Si", 0.0, 0.1667, 0.505], ["C", 0.1667, 0.6667, 0.4907], ["C", 0.3333, 0.0, 0.4907], ["C", 0.1667, 0.1667, 0.4907], ["C", 0.3333, 0.5, 0.4907], ["C", 0.5, 0.8333, 0.4907], ["C", 0.5, 0.3333, 0.4907], ["C", 0.6667, 0.6667, 0.4907], ["C", 0.8333, 0.0, 0.4907], ["C", 0.6667, 0.1667, 0.4907], ["C", 0.8333, 0.5, 0.4907], ["C", 0.0, 0.8333, 0.4907], ["C", 0.0, 0.3333, 0.4907], ["Si", 0.1667, 0.6667, 0.4481], ["Si", 0.3333, 0.0, 0.4481], ["Si", 0.1667, 0.1667, 0.4481], ["Si", 0.3333, 0.5, 0.4481], ["Si", 0.5, 0.8333, 0.4481], ["Si", 0.5, 0.3333, 0.4481], ["Si", 0.6667, 0.6667, 0.4481], ["Si", 0.8333, 0.0, 0.4481], ["Si", 0.6667, 0.1667, 0.4481], ["Si", 0.8333, 0.5, 0.4481], ["Si", 0.0, 0.8333, 0.4481], ["Si", 0.0, 0.3333, 0.4481], ["C", 1.0, 0.5, 0.4341], ["C", 0.1667, 0.8333, 0.4341], ["C", 0.0, 0.0, 0.4341], ["C", 0.1667, 0.3333, 0.4341], ["C", 0.3333, 0.6667, 0.4341], ["C", 0.3333, 0.1667, 0.4341], ["C", 0.5, 0.5, 0.4341], ["C", 0.6667, 0.8333, 0.4341], ["C", 0.5, 1.0, 0.4341], ["C", 0.6667, 0.3333, 0.4341], ["C", 0.8333, 0.6667, 0.4341], ["C", 0.8333, 0.1667, 0.4341], ["Si", 1.0, 0.5, 0.3913], ["Si", 0.1667, 0.8333, 0.3913], ["Si", 0.0, 0.0, 0.3913], ["Si", 0.1667, 0.3333, 0.3913], ["Si", 0.3333, 0.6667, 0.3913], ["Si", 0.3333, 0.1667, 0.3913], ["Si", 0.5, 0.5, 0.3913], ["Si", 0.6667, 0.8333, 0.3913], ["Si", 0.5, 1.0, 0.3913], ["Si", 0.6667, 0.3333, 0.3913], ["Si", 0.8333, 0.6667, 0.3913], ["Si", 0.8333, 0.1667, 0.3913], ["C", 0.1667, 0.6667, 0.3771], ["C", 0.3333, 0.0, 0.3771], ["C", 0.1667, 0.1667, 0.3771], ["C", 0.3333, 0.5, 0.3771], ["C", 0.5, 0.8333, 0.3771], ["C", 0.5, 0.3333, 0.3771], ["C", 0.6667, 0.6667, 0.3771], ["C", 0.8333, 0.0, 0.3771], ["C", 0.6667, 0.1667, 0.3771], ["C", 0.8333, 0.5, 0.3771], ["C", 0.0, 0.8333, 0.3771], ["C", 0.0, 0.3333, 0.3771], ["H", 0.1667, 0.6667, 0.3529], ["H", 0.3333, 0.0, 0.3529], ["H", 0.1667, 0.1667, 0.3529], ["H", 0.3333, 0.5, 0.3529], ["H", 0.5, 0.8333, 0.3529], ["H", 0.5, 0.3333, 0.3529], ["H", 0.6667, 0.6667, 0.3529], ["H", 0.8333, 0.0, 0.3529], ["H", 0.6667, 0.1667, 0.3529], ["H", 0.8333, 0.5, 0.3529], ["H", 0.0, 0.8333, 0.3529], ["H", 0.0, 0.3333, 0.3529], ["Si", 0.0054, 0.5003, 0.001], ["Si", 0.1732, 0.8372, 0.9998], ["Si", 0.0075, 0.003, 0.9995], ["Si", 0.1695, 0.3402, 0.9981], ["Si", 0.3396, 0.6693, 0.0011], ["Si", 0.3398, 0.17, 0.9999], ["Si", 0.5037, 0.5029, 0.9995], ["Si", 0.6721, 0.8333, 0.0001], ["Si", 0.5042, 0.0022, 0.0008], ["Si", 0.6708, 0.334, 0.0002], ["Si", 0.839, 0.6701, 0.9999], ["Si", 0.8361, 0.1676, 0.9991], ["C", 0.1718, 0.6691, 0.0143], ["C", 0.3381, 0.0032, 0.0146], ["C", 0.1719, 0.1719, 0.0125], ["C", 0.3367, 0.5019, 0.0141], ["C", 0.5062, 0.8361, 0.0142], ["C", 0.5043, 0.3363, 0.0136], ["C", 0.6714, 0.6676, 0.0142], ["C", 0.8387, 0.0015, 0.0131], ["C", 0.6705, 0.1675, 0.0143], ["C", 0.8377, 0.5023, 0.0135], ["C", 0.0052, 0.8362, 0.0141], ["C", 0.0017, 0.333, 0.0141], ["Si", 0.1676, 0.6671, 0.0569], ["Si", 0.3339, 0.0005, 0.0569], ["Si", 0.1675, 0.1678, 0.0561], ["Si", 0.3334, 0.4999, 0.0566], ["Si", 0.5013, 0.8338, 0.0569], ["Si", 0.5004, 0.3337, 0.0565], ["Si", 0.6675, 0.6666, 0.0567], ["Si", 0.8343, 0.0001, 0.0564], ["Si", 0.6672, 0.1666, 0.0568], ["Si", 0.8338, 0.5003, 0.0566], ["Si", 0.0009, 0.8339, 0.0567], ["Si", 0.0001, 0.3329, 0.0566], ["C", 0.1667, 0.5, 0.0709], ["C", 0.3333, 0.8333, 0.0709], ["C", 0.1667, 1.0, 0.0709], ["C", 0.3333, 0.3333, 0.0709], ["C", 0.5, 0.6667, 0.0709], ["C", 0.5, 0.1667, 0.0709], ["C", 0.6667, 0.5, 0.0709], ["C", 0.8333, 0.8333, 0.0709], ["C", 0.6667, 1.0, 0.0709], ["C", 0.8333, 0.3333, 0.0709], ["C", 0.0, 0.6667, 0.0709], ["C", 0.0, 0.1667, 0.0709], ["Si", 0.1667, 0.5, 0.1137], ["Si", 0.3333, 0.8333, 0.1137], ["Si", 0.1667, 1.0, 0.1137], ["Si", 0.3333, 0.3333, 0.1137], ["Si", 0.5, 0.6667, 0.1137], ["Si", 0.5, 0.1667, 0.1137], ["Si", 0.6667, 0.5, 0.1137], ["Si", 0.8333, 0.8333, 0.1137], ["Si", 0.6667, 1.0, 0.1137], ["Si", 0.8333, 0.3333, 0.1137], ["Si", 0.0, 0.6667, 0.1137], ["Si", 0.0, 0.1667, 0.1137], ["C", 0.1667, 0.6667, 0.1279], ["C", 0.3333, 0.0, 0.1279], ["C", 0.1667, 0.1667, 0.1279], ["C", 0.3333, 0.5, 0.1279], ["C", 0.5, 0.8333, 0.1279], ["C", 0.5, 0.3333, 0.1279], ["C", 0.6667, 0.6667, 0.1279], ["C", 0.8333, 0.0, 0.1279], ["C", 0.6667, 0.1667, 0.1279], ["C", 0.8333, 0.5, 0.1279], ["C", 0.0, 0.8333, 0.1279], ["C", 0.0, 0.3333, 0.1279], ["Si", 0.1667, 0.6667, 0.1705], ["Si", 0.3333, 0.0, 0.1705], ["Si", 0.1667, 0.1667, 0.1705], ["Si", 0.3333, 0.5, 0.1705], ["Si", 0.5, 0.8333, 0.1705], ["Si", 0.5, 0.3333, 0.1705], ["Si", 0.6667, 0.6667, 0.1705], ["Si", 0.8333, 0.0, 0.1705], ["Si", 0.6667, 0.1667, 0.1705], ["Si", 0.8333, 0.5, 0.1705], ["Si", 0.0, 0.8333, 0.1705], ["Si", 0.0, 0.3333, 0.1705], ["C", 1.0, 0.5, 0.1846], ["C", 0.1667, 0.8333, 0.1846], ["C", 0.0, 0.0, 0.1846], ["C", 0.1667, 0.3333, 0.1846], ["C", 0.3333, 0.6667, 0.1846], ["C", 0.3333, 0.1667, 0.1846], ["C", 0.5, 0.5, 0.1846], ["C", 0.6667, 0.8333, 0.1846], ["C", 0.5, 1.0, 0.1846], ["C", 0.6667, 0.3333, 0.1846], ["C", 0.8333, 0.6667, 0.1846], ["C", 0.8333, 0.1667, 0.1846], ["Si", 1.0, 0.5, 0.2274], ["Si", 0.1667, 0.8333, 0.2274], ["Si", 0.0, 0.0, 0.2274], ["Si", 0.1667, 0.3333, 0.2274], ["Si", 0.3333, 0.6667, 0.2274], ["Si", 0.3333, 0.1667, 0.2274], ["Si", 0.5, 0.5, 0.2274], ["Si", 0.6667, 0.8333, 0.2274], ["Si", 0.5, 1.0, 0.2274], ["Si", 0.6667, 0.3333, 0.2274], ["Si", 0.8333, 0.6667, 0.2274], ["Si", 0.8333, 0.1667, 0.2274], ["C", 0.1667, 0.6667, 0.2416], ["C", 0.3333, 0.0, 0.2416], ["C", 0.1667, 0.1667, 0.2416], ["C", 0.3333, 0.5, 0.2416], ["C", 0.5, 0.8333, 0.2416], ["C", 0.5, 0.3333, 0.2416], ["C", 0.6667, 0.6667, 0.2416], ["C", 0.8333, 0.0, 0.2416], ["C", 0.6667, 0.1667, 0.2416], ["C", 0.8333, 0.5, 0.2416], ["C", 0.0, 0.8333, 0.2416], ["C", 0.0, 0.3333, 0.2416], ["H", 0.1667, 0.6667, 0.2658], ["H", 0.3333, 0.0, 0.2658], ["H", 0.1667, 0.1667, 0.2658], ["H", 0.3333, 0.5, 0.2658], ["H", 0.5, 0.8333, 0.2658], ["H", 0.5, 0.3333, 0.2658], ["H", 0.6667, 0.6667, 0.2658], ["H", 0.8333, 0.0, 0.2658], ["H", 0.6667, 0.1667, 0.2658], ["H", 0.8333, 0.5, 0.2658], ["H", 0.0, 0.8333, 0.2658], ["H", 0.0, 0.3333, 0.2658], ["N", 0.9575, 0.2978, 0.713], ["N", 0.0058, 0.5592, 0.8446], ["Al", 0.0368, 0.8539, 0.7901], ["O", 0.8553, 0.6843, 0.9624], ["O", 0.4561, 0.326, 0.7043], ["Al", 0.6262, 0.5878, 0.8667], ["O", 0.1664, 0.3593, 0.9619], ["Zr", 0.5335, 0.4114, 0.7512], ["O", 0.3154, 0.651, 0.8506], ["N", 0.0255, 0.8474, 0.7485], ["N", 0.3657, 0.2162, 0.7653], ["O", 0.7626, 0.3045, 0.838], ["O", 0.5947, 0.0493, 0.7774], ["O", 0.8272, 0.1557, 0.6579], ["Al", 0.1281, 0.3314, 0.7278], ["O", 0.643, 0.7372, 0.8445], ["O", 0.6593, 0.8227, 0.6549], ["O", 0.102, 0.6581, 0.7056], ["N", 0.0127, 0.019, 0.7889], ["O", 0.724, 0.2004, 0.9044], ["Zr", 0.016, 0.1966, 0.8111], ["O", 0.6682, 0.3222, 0.9636], ["Zr", 0.0188, 0.6572, 0.9364], ["N", 0.8958, 0.7368, 0.816], ["N", 0.1972, 0.8491, 0.8517], ["O", 0.1471, 0.2988, 0.7653], ["Al", 0.8619, 0.1817, 0.9247], ["N", 0.6431, 0.1395, 0.7116], ["Al", 0.2617, 0.4759, 0.7804], ["Zr", 0.1799, 0.6746, 0.8178], ["N", 0.506, 0.8359, 0.9107], ["Zr", 0.8354, 0.8419, 0.9332], ["O", 0.8961, 0.5649, 0.8989], ["O", 0.3574, 0.986, 0.9137], ["N", 0.9846, 0.5014, 0.6586], ["Al", 0.98, 0.1444, 0.6813], ["O", 0.2969, 0.6594, 0.7722], ["Zr", 0.8111, 0.33, 0.687], ["O", 0.2207, 0.8788, 0.7909], ["O", 0.0127, 0.8392, 0.9113], ["O", 0.3433, 0.163, 0.9622], ["Zr", 0.6692, 0.8964, 0.8783], ["Zr", 0.9766, 0.7417, 0.8635], ["O", 0.8233, 0.64, 0.6518], ["O", 0.4957, 0.9958, 0.9633], ["Zr", 0.7881, 0.8562, 0.811], ["Zr", 0.1646, 0.7678, 0.7437], ["O", 0.2742, 0.5031, 0.7195], ["Al", 0.3753, 0.3396, 0.9013], ["Al", 0.3215, 0.3145, 0.6764], ["O", 0.4387, 0.5128, 0.7743], ["N", 0.2175, 0.1566, 0.8931], ["Zr", 0.1638, 0.0891, 0.7483], ["Zr", 0.1947, 0.0195, 0.9333], ["Zr", 0.2586, 0.4354, 0.8566], ["Zr", 0.1795, 0.5367, 0.6811], ["O", 0.6786, 0.8227, 0.9626], ["Zr", 0.4127, 0.0624, 0.7776], ["Zr", 0.4432, 0.1066, 0.693], ["Zr", 0.491, 0.6455, 0.931], ["Zr", 0.56, 0.1817, 0.9315], ["Al", 0.1625, 0.4727, 0.9323], ["O", 0.7493, 0.5408, 0.8529], ["Zr", 0.6605, 0.1045, 0.8225], ["N", 0.3095, 0.9824, 0.7307], ["O", 0.7434, 0.4406, 0.7116], ["O", 0.4803, 0.4772, 0.6561], ["O", 0.9925, 0.0195, 0.6567], ["O", 0.0169, 0.5063, 0.9638], ["O", 0.3309, 0.1693, 0.6571], ["N", 0.1858, 0.8423, 0.9609], ["O", 0.4814, 0.8189, 0.715], ["O", 0.0181, 0.9981, 0.9616], ["Al", 0.0261, 0.1063, 0.8796], ["N", 0.4895, 0.9999, 0.6597], ["O", 0.2273, 0.2376, 0.8296], ["O", 0.4489, 0.4357, 0.864], ["O", 0.0235, 0.9686, 0.8552], ["O", 0.8698, 0.2203, 0.785], ["O", 0.1515, 0.1927, 0.7092], ["O", 0.1683, 0.4471, 0.8141], ["O", 0.6788, 0.418, 0.779], ["O", 0.9967, 0.3583, 0.9121], ["O", 0.8297, 0.1612, 0.9626], ["O", 0.3309, 0.6665, 0.6545], ["Zr", 0.8335, 0.5111, 0.8112], ["O", 0.5032, 0.5157, 0.963], ["Zr", 0.3362, 0.809, 0.8812], ["Zr", 0.8261, 0.816, 0.7307], ["N", 0.164, 0.3351, 0.6607], ["O", 0.0213, 0.6113, 0.7835], ["O", 0.658, 0.335, 0.6562], ["O", 0.0413, 0.2668, 0.8604], ["N", 0.8283, 0.9997, 0.7132], ["Zr", 0.6235, 0.9445, 0.6838], ["Al", 0.3509, 0.8369, 0.9425], ["Al", 0.9927, 0.6836, 0.6752], ["O", 0.3531, 0.6838, 0.9634], ["O", 0.4395, 0.1113, 0.8227], ["O", 0.877, 0.7197, 0.6997], ["N", 0.3135, 0.4747, 0.9074], ["N", 0.8074, 0.034, 0.8332], ["N", 0.8674, 0.027, 0.9054], ["Zr", 0.7833, 0.131, 0.7433], ["O", 0.139, 0.8217, 0.6556], ["N", 0.6759, 0.7041, 0.9023], ["Zr", 0.4923, 0.6977, 0.7465], ["O", 0.689, 0.8278, 0.7692], ["Zr", 0.6646, 0.5373, 0.6856], ["Zr", 0.2579, 0.084, 0.8491], ["Zr", 0.8854, 0.3991, 0.8767], ["N", 0.6143, 0.6218, 0.7244], ["N", 0.2007, 0.6712, 0.9152], ["O", 0.5368, 0.9534, 0.8544], ["O", 0.5158, 0.3106, 0.9097]]}, "definitions": "The barrier for holes is the channel's valence edge less the insulator's, and that for electrons is the insulator's conduction edge less the channel's. By our own rule, the glass's valence edge passes over one filled level for every 20 anions, which in oxides usually puts it 0.2 to 0.7 eV under the highest, and with nitrogen can put it further. Its conduction edge passes over up to as many empty levels that are spread over fewer than ten atoms.", "run_times": ["r²SCAN and HSE06 on the channel's crystal (8 atoms): 8 s on 16 vCPUs (Intel Xeon).", "melt, quench and vibrations of the glass with PET-MAD, 6 runs (107 atoms): 2,215 to 2,311 s each on 4 vCPUs (AMD EPYC).", "r²SCAN relaxation of the glass in the DFT code, 6 runs (107 atoms): 127 to 222 s each on 16 vCPUs (AMD EPYC, Intel Xeon).", "levels of the glass in the DFT code, once with HSE06 and twice with dielectric-dependent PBE0, 6 runs (107 atoms): 188 to 457 s each on 16 vCPUs (AMD EPYC, Intel Xeon).", "melt and quench of the insulator on the channel with PET-MAD, 10 runs (283 atoms): 1,359 to 3,996 s each on 16 vCPUs (AMD EPYC).", "r²SCAN relaxation of the stack in the DFT code, 10 runs (379 atoms): 207 to 467 s each on 16 vCPUs (AMD EPYC, Intel Xeon)."]}